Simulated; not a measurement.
{"formula": "Hf2Au3", "space_group": "I4/mmm", "property": "Mössbauer parameters", "of": {"nucleus": "197Au"}, "method": {"name": "r²SCAN", "program": "dft", "known_error": "Those of linear gold(I) were 11 to 38% too small, and those of square-planar gold(III) up to 1.9 mm/s off, most of all where the measured one is near zero."}, "notes": ["Spin–orbit coupling is left out, which can move the gradients at and beside Hf and Au. In our tests it moved some heavy elements' by next to nothing, and Bi's in Bi₂Se₃ by over half.", "The line was fitted to shifts from −1.47 to +2.45 mm/s, so one outside that range may be further off."], "caution": "Some of these results are doubtful; see the notes after them.", "values": {"sites": {"Au1": {"isomer_shift_mm_per_s": null, "quadrupole_splitting_mm_per_s": -0.21, "Vzz_1e21_V_per_m2": -1.94, "asymmetry": 0, "Vzz_axis": "along c (towards a neighbouring Au)"}, "Au2": {"isomer_shift_mm_per_s": null, "quadrupole_splitting_mm_per_s": -1.06, "Vzz_1e21_V_per_m2": -10.0, "asymmetry": 0, "Vzz_axis": "along c (along its bonds to Au and Hf)"}}}, "structure": {"cell": {"a": 3.498, "c": 15.388}, "sites": [["Hf", "4e", 0, 0, 0.3931], ["Au", "2a", 0, 0, 0], ["Au", "4e", 0, 0, 0.1995]], "relaxed_in": "r²SCAN", "starting_structure": "a calculated one from the Alexandria database"}, "ground_state": {"method": "r²SCAN", "program": "dft", "energy_above_hull_meV_per_atom": 63, "magnetic_order": "none"}, "notes_on_the_results": {"notes": ["The parameters are for atoms at rest. Velocities are for the γ ray of 77.3 keV. The splitting has the sign of eQVzz, for the ground level's tabulated quadrupole moment Q of +547 mb (Stone, IAEA, INDC(NDS)-0833, 2021). A site's number counts its element's sites in the structure's order.", "At Au1 the isomer shift comes out as +4.24 mm/s.", "At Au1, a coarser mesh of k-points changes the quadrupole splitting by 0.05 mm/s.", "At Au2 the isomer shift comes out as +4.96 mm/s.", "By Löwdin's projections in the DFT code, Au1's d orbitals hold 9.54 electrons, and dxy + dx²−y² − (dxz + dyz)/2 − dz² is −0.05, with z along the axis of Vzz; Au2's d orbitals hold 9.53 electrons, and dxy + dx²−y² − (dxz + dyz)/2 − dz² is +0.03, with z along the axis of Vzz. These counts move charge from anions to cations, so they compare only between sites with like neighbours, and to about 0.03 electron. A positive imbalance makes Vzz more positive, but uneven p orbitals, which aren't counted, often outweigh it.", "The isomer shift is against a source in Pt, from the density at the nucleus by a straight line that is fitted to the measured shifts of 12 sites. It misses those by nearly a fifth of their range, so the shift isn't given as a value."]}, "run_times": {"this_property": ["r²SCAN single point with electric field gradients (5 atoms, 4,608 k-points): 72 s on 4 vCPUs (Intel Xeon).", "r²SCAN single point with electric field gradients on a coarser k-mesh as a check (5 atoms, 1,944 k-points): 54 s on 4 vCPUs (Intel Xeon).", "r²SCAN single point (5 atoms, 1,125 k-points): 21 s on 4 vCPUs (Intel Xeon).", "Together these used 9.8 vCPU-minutes."]}}